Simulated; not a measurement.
{"formula": "Sr3Y2BiCu3FeO12", "space_group": "Amm2", "property": "magnetocrystalline anisotropy and orbital moments", "method": {"name": "r²SCAN with spin–orbit coupling, in the projected form, by second variation", "program": "dft", "known_error": "Our tests hardly cover such a crystal, and so don't give its error. r²SCAN has no unique form for spins that can tilt. On 60 random magnets with small cells, in the DFT code but with older PAW data and coarser k-meshes, the spin–orbit part in its multicollinear form, which we trust less, differed from the projected form's by a median of 21%, and had the other sign for 6. In the projected form, second variation came within 10% of self-consistent runs for 56 of the 58 of those that had both."}, "notes": ["These values belong to the calculated collinear order, which may well not be the real one, and another order would have others.", "With so heavy an element, second variation can be a third off a self-consistent result.", "The anisotropy is for 0 K, and includes the dipolar energy. We haven't tested the orbital moments against measurements.", "The remaining notes are on the crystal's structure and ground state.", "In our tests on ten oxides and oxychlorides of divalent Cu, the gap in r²SCAN with a U missed measured ones by 0.4 eV on average, and was from 1.0 too narrow to 0.4 too wide.", "r²SCAN+U can choose the wrong magnetic order, or give one to a crystal that really has none.", "Where Cu is beyond divalent, the gap and the moments can be false: r²SCAN with a U gave both to LaCuO₃, whose films are paramagnetic metals (Wang et al., arXiv:2504.07369, 2025)."], "caution": "Some of these results are doubtful; see the notes after them.", "values": {"anisotropy_constant_MJ_per_m3": 0.0057, "anisotropy_energy_meV_per_magnetic_atom": 0.0026, "hard_axis": "c", "direction_is_clear_of_the_known_error": false, "spin_magnetisation_T": 0.16, "orbital_moments_μB": {"spins along a": {"Cu1": 0.021, "Cu2": 0.019, "Cu3": 0.021, "Fe": 0.016, "O1": 0.003}, "spins along b": {"Cu1": 0.02, "Cu2": 0.019, "Cu3": 0.022, "Fe": 0.016, "O1": 0.003}}}, "structure": {"cell": {"a": 5.383, "b": 5.383, "c": 19.799}, "sites": [["Sr", "2a", 0, 0, 0], ["Sr", "2a", 0, 0, 0.3562], ["Sr", "2b", 0.5, 0, 0.5007], ["Y", "2a", 0, 0, 0.1804], ["Y", "2b", 0.5, 0, 0.6834], ["Bi", "2b", 0.5, 0, 0.8688], ["Cu", "2a", 0, 0, 0.7655], ["Cu", "2b", 0.5, 0, 0.0968], ["Cu", "2b", 0.5, 0, 0.2653], ["Fe", "2a", 0, 0, 0.5824], ["O", "2a", 0, 0, 0.487], ["O", "2a", 0, 0, 0.8782], ["O", "2b", 0.5, 0, 0.3783], ["O", "2b", 0.5, 0, 0.9744], ["O", "8f", 0.2478, 0.2479, 0.2494], ["O", "8f", 0.2484, 0.248, 0.6045]], "relaxed_in": "r²SCAN+U (U = 3 eV on Cu and 2.5 eV on Fe)", "starting_structure": "a calculated one from the Materials Project"}, "ground_state": {"method": "r²SCAN+U", "program": "dft", "energy_above_hull_meV_per_atom": 44, "magnetic_order": "ferrimagnetic", "kind_of_order_is_decided_in_this_method": false}, "notes_on_the_results": {"notes": ["In the calculated order, spins are opposed in all of the Cu2–Cu3 pairs at 3.34 Å and in all of the Cu1–Fe pairs at 3.62 Å. An element's sites are numbered as they come in the structure. The real crystal's pattern can be another.", "These values may be far off, even in sign, since it is an insulator whose Cu has 5 of one spin's d orbitals, and 4 of the other's, over 80% full.", "Spin–orbit coupling is added to the collinear state by second variation. In r²SCAN the spin moments within atomic spheres are Cu1 −0.53, Cu2 −0.52, Cu3 0.54, Fe 3.56, O1 0.23, O6 0.05 μB. This calculation leaves out the U, so its moments and gap differ from the ground state's. The magnetic atoms are taken to be those of Cu1, Cu2, Cu3 and Fe. Without spin–orbit coupling, and on a rough k-mesh, the gap is about 0.7 eV.", "The easiest direction comes out as a. Spins along b cost 0.0026 meV per magnetic atom more, and along c, the hardest, 0.0896. The barrier between the first two is K = 0.0057 MJ/m³, to within about 0.0378 from the k-points and their smearing. K is too near its error, so which direction is easier isn't settled.", "In meV per magnetic atom, the energy along b less that along a is made of +0.0025 from spin–orbit coupling in second variation and +0.0001 from the dipolar fields between the atoms (without a sample's shape). Half the change in each element's spin–orbit energy is Sr −0.0002, Y +0.0000, Bi +0.0048, Cu −0.0002, Fe −0.0002, O −0.0001. That splits what two elements cause together equally between them, and would add up to the first part if second order were exact. Here the shares add up to +0.0042, which is far from it, so they are at best a rough guide to which element causes the anisotropy.", "Orbital moments are means over a site's atoms, projected on orthogonalised (Löwdin) atomic orbitals, in second variation, and positive where parallel to the atom's spin.", "The anisotropy field 2|K|/M would be 0.089 T and the hardness 0.52, but no field, magnetic hardness or energy product is given as a value, since K's sign isn't settled.", "The dipolar part is summed over the spin density of the run without spin–orbit coupling. It leaves out each atom's field on itself, taking an atom to be all the points that lie nearest to it.", "In its projected form, r²SCAN sees the spin density only along the direction that is being tested, so a tilt of the spins away from that direction has no exchange field.", "The finest k-mesh has 600 points, with a smearing of 0.05 eV. The directions are compared by their free energies at that smearing. The PAW data and the cutoff, of 594 eV, are the defaults of the DFT code.", "The remaining notes are on the crystal's structure and ground state.", "The magnetic order is undecided, since the lowest states are too close to rank with confidence."]}, "run_times": {"this_property": ["r²SCAN single point, 2 runs (22 atoms, spin-polarised): 55 s (36 k-points) and 87 s (75 k-points) on 8 vCPUs (Intel Xeon).", "NumPy and SciPy, dipolar sum over the spin density: 28 s on 8 vCPUs (Intel Xeon).", "r²SCAN single point with force-theorem magnetic anisotropy, continued from the converged state (22 atoms, 75 k-points, 600-point k-mesh for the non-self-consistent bands, spin-polarised): 10 min on 8 vCPUs (Intel Xeon).", "Together these used 1.8 vCPU-hours."]}}